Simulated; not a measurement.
{"step": "SiH2I2* → SiHI2* + H*", "covered_by": "Si*, 20 in the cell, or 12.6 a nm²", "face": "MnP-type RhSi(011)", "about": "Part of a network of reactions for the thermal atomic layer deposition of RhSi on itself. The slab was cut from the crystal at rev-vdW-DF2's lattice (a = 5.570, b = 3.107, c = 6.393 Å), and is 7.0 Å thick, with its lowest 50% of atoms held and Si outermost. In rev-vdW-DF2 it had the lowest surface energy of 38 endings of 9 low-index faces that aren't polar, each in its smallest cell, at chemical potentials midway between those of the film's equilibria with its two neighbouring solids. In rev-vdW-DF2's tests of this slab with Cl, CO and an adatom, a finer k-mesh than the energies' moved an energy of adsorption by up to 0.02 eV (1.2%), and more held layers by 0.05 eV (3.8%), where the percentages are of those energies' mean size. The film is taken to be this form of the crystal, though it may grow in another, or be amorphous.", "method": "Plane-wave PAW DFT in our DFT code. rev-vdW-DF2 made the structures and vibrations, from starts that learned potentials proposed, and r²SCAN+rVV10, optB88-vdW and RPBE are single points on those structures. optB88-vdW is close kin to rev-vdW-DF2, so their agreement shows little. RPBE has no dispersion, so it binds large fragments too weakly, to the slab and to each other. A star marks what is adsorbed. Energies are electronic, with no zero-point energy unless they say so. PET-MAD ran with D3 dispersion. The slab is Rh48Si48, with its lowest 48 atoms held, in a cell of 1.58 nm² by 25 Å, with a dipole correction. Its k-mesh is 2×2 shifted for structures and 2×2 shifted for energies, which are extrapolated from a Gaussian smearing of 0.2 eV. Each energy had a search for lower electronic states. rev-vdW-DF2's also tested for a magnet, and the other methods have spin only where it found one. In a bond or a structure the slab's atoms are marked (s) and the layer's (l), and z is from the slab's highest atom under the layer alone. Atoms count as bonded within 1.22 times the sum of their covalent radii plus 0.1 Å, and hollows of different stacking aren't told apart. Wavenumbers are with the slab held still, so by the reduced mass the stretch of a bond to one of its atoms is too low, by up to about half where that atom is much the lighter. The layer is held still too, so the stretch of a heavy atom's bond to one of its light atoms can be several times too low. The layer serves as the surface. Its atoms stay near their places in the lowest arrangement found in which all touch the slab, and none of the slab's moves by over about 1.8 Å. Each energy is taken against that layer alone. Whatever the equation names is added to the whole layer. Whether such a layer would form, or last at a process's temperature, isn't tested here. Each reactant and product is at its lowest found, in a cell of its own with the whole layer. But SiH2I2* was sought by landing the free molecule, so a lower form may lie behind a barrier. A path may pass through such a form, and the values still count from the given one.", "the_layer_alone_in_rev-vdW-DF2": {"copies_by_their_bonds": {"Si to 2 Rh and 1 Si": 8, "Si to 1 Rh and 1 Si": 7, "Si to 1 Si": 3, "Si to 2 Rh": 1, "Si to 1 Rh and 2 Si": 1}, "contacts_of_bonding_length_between_copies": {"Si–Si": 27}}, "search": "The learned potential PET-MAD began 18 scans and 40 guesses with the bonds half made, and refined the lowest. DFT tried 3 of its lowest paths, and a lower one may exist. Moves between sites are taken to be faster than the step.", "known_errors": ["Against 15 barriers of small molecules on Ru, Rh, Ir and NiAl, derived from measurements (three are those of functionals that match molecular beams, one of them RPBE), the mean absolute error was 0.41 eV (46% of the mean size) in rev-vdW-DF2, 0.50 (55%) in r²SCAN+rVV10, 0.35 (39%) in optB88-vdW and 0.16 (18%) in RPBE. On average rev-vdW-DF2 put the 7 from the gas 0.56 eV (77%) too low, the 5 splittings on the surface 0.29 eV (31%) too low and the 3 recombinations 0.28 eV (22%) too high. In rev-vdW-DF2, 29 differences between them of over 0.2 eV (0.87 on average) were 58% off, and 86% had the right sign. So rev-vdW-DF2 missed our pass mark (0.2 eV and 25%, with differences under 50% off and 85% right in sign). RPBE met it. Trends between faces are barely tested. No measured case had a halogen, a precursor or a large ligand, or was on Mo or a silicide.", "That check is of clean faces. Among spectators only two values were checked, water's binding among O on Ru and CO's barrier to burning among O on Rh (with 0.44 of a layer, against the measured 0.5), and the mean absolute error was 0.18 eV (20% of the mean size) in rev-vdW-DF2, 0.33 (37%) in r²SCAN+rVV10, 0.18 (21%) in optB88-vdW and 0.27 (30%) in RPBE. These are too few for a pass.", "A lower arrangement may exist. A fragment that is no step's reactant has seldom had such a start.", "Of 161 random states and tops on covered faces, a search twice as long from another seed found one lower by over 0.1 eV for 29 (18%), by 1.12 eV at most, and only a higher one for 25. It found one for 1 of the 2 that had none.", "In 14 random cases with no spin in the narrower cells, VASP's r²SCAN+rVV10 gave the saddles' heights over their two ends within 0.008 eV of this program's on average (1.0% of their mean size), and 0.04 eV at worst."], "outcome": "The top is a saddle that was converged on DFT's forces, with a negative curvature along its mode. DFT relaxations from its two sides gave the structures before and after it. Those could stop at 0.05 eV/Å, so either may be a shelf and no true minimum.", "top_above_the_reactants_eV": {"covered": {"rev-vdW-DF2": 0.29, "r²SCAN+rVV10": 0.32, "optB88-vdW": 0.34, "RPBE": 0.48, "range": "0.19 eV, 53% of their mean size (0.05 eV without RPBE)"}, "clean": {"rev-vdW-DF2": 0.04, "r²SCAN+rVV10": 0.05, "optB88-vdW": 0.07, "RPBE": -0.05}}, "top_above_the_free_molecule_eV": {"covered": {"rev-vdW-DF2": -0.35, "r²SCAN+rVV10": -0.34, "optB88-vdW": -0.41, "RPBE": 0.77, "range": "1.18 eV, 252% of their mean size (0.07 eV without RPBE)", "signs": "differ, but only by RPBE's"}, "clean": {"rev-vdW-DF2": -0.73, "r²SCAN+rVV10": -0.78, "optB88-vdW": -0.76, "RPBE": 0.23}}, "top_above_the_products_eV": {"covered": {"rev-vdW-DF2": 1.1, "r²SCAN+rVV10": 1.3, "optB88-vdW": 1.13, "RPBE": 1.28, "range": "0.20 eV, 17% of their mean size (0.20 eV without RPBE)"}, "clean": {"rev-vdW-DF2": 1.45, "r²SCAN+rVV10": 1.61, "optB88-vdW": 1.38, "RPBE": 1.27}}, "reaction_energy_eV": {"covered": {"rev-vdW-DF2": -0.8, "r²SCAN+rVV10": -0.98, "optB88-vdW": -0.79, "RPBE": -0.81, "range": "0.19 eV, 22% of their mean size (0.19 eV without RPBE)", "signs": "agree"}, "clean": {"rev-vdW-DF2": -1.41, "r²SCAN+rVV10": -1.56, "optB88-vdW": -1.31, "RPBE": -1.32}}, "rise_of_the_top_from_the_clean_face_eV": {"rev-vdW-DF2": 0.38, "r²SCAN+rVV10": 0.44, "optB88-vdW": 0.35, "RPBE": 0.54, "range": "0.19 eV, 44% of their mean size (0.09 eV without RPBE)", "signs": "agree"}, "rates": {"about": "By transition-state theory, at kT/h over the highest in free energy of the top and the two sides, with no tunnelling, diffusion or count of equivalent paths. Where two fragments meet, a constant is per site, and is to be multiplied by both coverages. The adsorbate's atoms vibrate harmonically on a rigid slab, with imaginary modes and those under 50 cm⁻¹ raised to that, which understates the entropy of what is loosely bound. They leave out the layer's own vibrations and the entropy of its arrangements.", "°C": [200, 300, 400], "forward": {"rev-vdW-DF2_zero_point_change_to_the_top_eV": -0.06, "rev-vdW-DF2_prefactor_over_the_top_at_300_°C_per_s": "2.2e+12", "log10_rate_constant_per_s": {"rev-vdW-DF2": [9.8, 10.3, 10.6], "r²SCAN+rVV10": [9.5, 10.1, 10.4], "optB88-vdW": [9.3, 9.9, 10.3], "RPBE": [7.9, 8.7, 9.3], "range": [1.9, 1.6, 1.3], "range_without_RPBE": [0.5, 0.4, 0.3]}}, "backward": {"rev-vdW-DF2_zero_point_change_to_the_top_eV": -0.04, "rev-vdW-DF2_prefactor_over_the_top_at_300_°C_per_s": "7.1e+12", "log10_rate_constant_per_s": {"rev-vdW-DF2": [1.6, 3.6, 5.0], "r²SCAN+rVV10": [-0.6, 1.8, 3.5], "optB88-vdW": [1.2, 3.3, 4.7], "RPBE": [-0.4, 1.9, 3.6], "range": [2.2, 1.8, 1.5], "range_without_RPBE": [2.2, 1.8, 1.5]}}, "from_the_gas": {"about": "Of an ideal gas that is trapped at every collision, and then either leaves or takes this step, on 15 sites a nm².", "collisions_per_site_and_s_at_10_Pa": [4800.0, 4400.0, 4000.0], "log10_chance_per_collision": {"rev-vdW-DF2": [-0.7, -1.2, -1.5], "r²SCAN+rVV10": [-0.8, -1.3, -1.6], "optB88-vdW": [-0.3, -0.7, -1.1], "RPBE": [-12.5, -11.0, -9.9], "range": [12.2, 10.3, 8.8], "range_without_RPBE": [0.5, 0.6, 0.5]}}}, "in_rev-vdW-DF2": {"apart": {"SiH2I2*": "no bond to the slab", "H*": "H to 1 Si", "SiHI2*": "Si to 1 Si"}, "along_the_path": {"before": {"eV_against_the_top_on_the_structures_mesh": -0.27, "parting_Si2–H4_Å": 1.49, "bonded": "no bond to the slab"}, "top": {"eV_against_the_top_on_the_structures_mesh": 0.0, "parting_Si2–H4_Å": 1.58, "bonded": "Si to 1 Si"}, "after": {"eV_against_the_top_on_the_structures_mesh": -0.83, "parting_Si2–H4_Å": 3.19, "bonded": "Si to 1 Si; H to 1 Si"}}, "at_the_top": {"bonds_to_the_slab_Å": {"Si2–Si(l)": [2.79]}, "own_bonds_Å": {"I1–Si2": 2.52, "Si2–H3": 1.5, "Si2–H4": 1.58, "Si2–I5": 2.53}, "bader_charge_e": -0.28, "bader_charges_e": {"I1": -0.46, "Si2": 1.83, "H3": -0.63, "H4": -0.57, "I5": -0.45}, "work_function_eV": {"the_layer_alone": 4.66, "with_it": 4.92}, "wavenumbers_cm-1": "93i 19 27 29 48 53 75 257 326 455 540 762 819 1534 2078", "structure_Å": "I1 0.00 0.00 4.45; Si2 1.78 1.56 3.58; H3 1.40 2.77 4.39; H4 1.38 2.16 2.17; I5 4.14 1.40 4.45; Si(l) 2.34 -0.50 1.78"}}, "notes": ["SiH2I2* is bound differently on the clean face (I to 1 Rh), so the two faces' values are of unlike states.", "SiH2I2* is taken as it lands from the gas, with no full bond from its Si to the slab. A form with one may be much lower, and may be the one in which it lands on another face.", "On the clean face, the saddle's mode hardly changes the reacting Si–H distance, so it's mainly another motion, such as a turn, a slide or an approach to the slab.", "Where a top lies below the reactants or the products, the barrier is only the rise to the higher of those.", "In RPBE the reactant lies above the free molecule at this structure, so barriers and rates from that state mean little there."], "doubts": ["Some of these results are doubtful; see the notes after them."], "notes_on_the_results": {"doubts": ["In rev-vdW-DF2 1 of 5 starts of SiH2I2* on the clean face didn't stay as they were. The lowest of those became SiHI2* + H*, 0.65 eV below the given state, which may be short-lived.", "On PET-MAD 15 of 112 starts of SiH2I2* on the clean face broke up, so it may split as it lands. Its state is only the lowest that stayed whole.", "In rev-vdW-DF2 3 of 5 starts of SiHI2* on the clean face didn't stay as they were. The lowest of those became SiHI* + I*, 0.43 eV below the given state, which may be short-lived."]}, "run_times": ["a search for a fragment's layers with the learned potential PET-MAD (132 atoms): 6,828 s on 16 vCPUs (AMD EPYC).", "anneals by molecular dynamics, and relaxations with a learned potential, and not DFT (116 atoms): 104 s on one shared H100.", "relaxations with a learned potential, and not DFT (116 atoms): 1 s on one shared H100.", "rev-vdW-DF2 relaxation of a slab in our DFT code, 5 runs (116 atoms): 88 to 206 s each on 16 vCPUs (AMD EPYC).", "rev-vdW-DF2 single point on a slab in our DFT code, with a search for lower electronic states, 4 runs (116 to 121 atoms): 42 to 625 s each on 16 vCPUs (AMD EPYC, Intel Xeon).", "a search for a fragment's poses with the learned potential PET-MAD (121 atoms): 735 s on 16 vCPUs (Intel Xeon).", "a search for a step's saddles with the learned potential PET-MAD (121 atoms): 2,108 s on 16 vCPUs (AMD EPYC).", "rev-vdW-DF2 search for a saddle and its ends in our DFT code, with the learned potential PET-MAD choosing the steps (121 atoms): 2,825 s on 16 vCPUs (Intel Xeon).", "r²SCAN+rVV10 single point on a slab in our DFT code, with a search for lower electronic states, 2 runs (116 to 121 atoms): 243 to 329 s each on 16 vCPUs (AMD EPYC, Intel Xeon).", "optB88-vdW single point on a slab in our DFT code, with a search for lower electronic states, 2 runs (116 to 121 atoms): 49 to 70 s each on 16 vCPUs (AMD EPYC, Intel Xeon).", "RPBE single point on a slab in our DFT code, with a search for lower electronic states, 2 runs (116 to 121 atoms): 33 to 36 s each on 16 vCPUs (AMD EPYC).", "rev-vdW-DF2 force constants of an adsorbate by finite differences in our DFT code (121 atoms): 898 s on 16 vCPUs (Intel Xeon)."]}